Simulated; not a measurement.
{"material": "amorphous Ta₇₉La₁₄Al₇ oxide", "family": "optical oxide films and glasses", "design": {"base": "Ta", "second": "Al", "second_percent": 7, "third": "La", "third_percent": 14, "fourth": null, "fourth_percent": 0}, "nominal_atomic_percent": {"Al": 2.13, "La": 4.26, "O": 69.6, "Ta": 24.01}, "method": "One cell of this glass, which learned potentials quenched from the melt and DFT then relaxed. One cell's values scatter about the glass's. Springs kept the hot anions from pairing. So fast a quench leaves more disorder than a real glass has, and the composition may really crystallise or unmix. VASP then calculated the cells in r²SCAN+rVV10 at one k-point, without spin. A cell counts as relaxed if no force is over 0.15 eV/Å. A learned potential proposes how the ions follow a strain or a field, and directions in which it slides are pinned. That can leave one cell's modulus a fifth too high. The moduli are Voigt's averages, an upper bound. Neighbours are counted within 1.32 times the cation's usual distance to its three nearest anions, and their means are over the cations. The mean bond length averages each kind of bond's median. The formation energy is from the elements' crystals and molecules, whose runs had their own cutoff and k-meshes, with no correction. The electrons' responses are plain r²SCAN's. The spectrum is of independent electrons on a finer mesh, with the empty bands raised by HSE06's shift. Tauc's line is fitted where α is 30,000 to 200,000 per cm, and no gap is given where it ends well below the cells' lowest transitions. The index is at 633 nm, from ε∞ in a finite field, with that spectrum's dispersion.", "check_against_measurements": {"summary": "Against measurements on dense films and bulk glasses of oxides and oxynitrides, this method's mean error, and its root-mean-square error in a change, were: density 1% low and 5% (45 cases); Young's modulus 18% low and 21% (29 cases); index 1% high and 3% (34 cases); dielectric constant κ 3% low and 37% (76 cases); Tauc gap 13% low and 23% (31 cases, and 1 with no value). Over amorphous materials of all sorts, they were 1% high and 2% for 50 bond lengths, and 1% high and 13% for 53 coordination numbers. No formation energy or thermal conductivity was compared.", "properties": {"density": {"bar": "met", "least_change_taken_as_resolved": "12%"}, "Young's modulus": {"bar": "missed, with an error in a change of 21% (23% among films), against a bar of 11% and 64% for predicting no change", "least_change_taken_as_resolved": "26%"}, "refractive index": {"bar": "missed, with an error in a change of 4.1% among films, against a bar of 3.5% and 19% for predicting no change", "least_change_taken_as_resolved": "7%"}, "dielectric constant κ": {"bar": "missed, with an error in a change of 37% (45% among films), against a bar of 15% and 90% for predicting no change", "least_change_taken_as_resolved": "57%"}, "Tauc gap": {"bar": "missed, with an error in a change of 23%, against a bar of 9% and 39% for predicting no change", "least_change_taken_as_resolved": "26%"}, "mean bond length": {"bar": "missed, with an error in a change of 2.7% among films, against a bar of 2% and 22% for predicting no change", "least_change_taken_as_resolved": "4%"}, "mean coordination number": {"bar": "missed, with an error in a change of 13% (15% among films), against a bar of 10% and 69% for predicting no change", "least_change_taken_as_resolved": "17%"}}}, "atoms_in_the_cell": {"Al": 2, "La": 5, "O": 68, "Ta": 23}, "density_g_per_cm3": 7.05, "youngs_modulus_gpa": 92.545, "mean_coordination": 5.933, "mean_bond_length_angstrom": 2.077, "formation_energy_ev_per_atom": -3.164, "static_dielectric_constant": 16.968, "refractive_index": 2.024, "tauc_gap_ev": 4.786, "bulk_modulus_gpa": 87.755, "shear_modulus_gpa": 34.943, "electronic_dielectric_constant": 3.947, "hse06_gap_between_levels_at_gamma_ev": 4.525, "failures": [], "structure_from_the_learned_potential": {"cubic_cell_side_angstrom": 11.287, "positions_angstrom": {"Al": [[1.873, 5.481, 10.693], [1.268, 2.521, 10.268]], "La": [[5.982, 4.223, 6.224], [3.349, 3.347, 1.81], [11.284, 8.336, 6.384], [4.362, 2.787, 9.438], [8.891, 7.954, 1.788]], "O": [[2.68, 9.186, 7.308], [1.571, 5.133, 1.303], [2.485, 5.869, 8.94], [9.446, 8.192, 8.474], [4.304, 7.398, 7.431], [7.1, 0.7, 1.411], [6.757, 5.582, 4.393], [11.135, 6.038, 7.234], [0.802, 7.937, 8.792], [2.317, 7.091, 5.619], [0.604, 5.9, 4.233], [6.315, 0.562, 10.428], [7.842, 9.584, 0.379], [8.017, 3.748, 10.78], [7.629, 2.878, 4.586], [9.535, 0.826, 5.19], [5.844, 2.28, 7.663], [5.216, 4.935, 8.377], [9.985, 3.605, 6.007], [7.183, 7.882, 3.46], [1.37, 3.918, 6.608], [9.177, 6.259, 10.764], [10.883, 3.155, 3.271], [11.271, 3.301, 9.317], [2.307, 7.208, 11.037], [3.134, 9.573, 4.237], [6.645, 6.15, 10.222], [4.942, 7.468, 4.682], [4.471, 7.664, 1.743], [4.857, 10.236, 5.763], [9.505, 9.896, 6.446], [4.459, 7.673, 9.909], [8.958, 1.759, 2.724], [3.917, 4.799, 5.607], [2.177, 9.448, 1.606], [10.401, 3.593, 0.742], [2.459, 3.783, 10.582], [8.664, 10.771, 9.23], [9.29, 4.528, 8.544], [4.624, 5.07, 2.738], [2.093, 3.962, 3.723], [4.818, 1.479, 5.334], [3.992, 1.519, 0.267], [5.062, 1.616, 2.7], [6.747, 8.546, 8.512], [9.35, 7.11, 5.27], [6.901, 3.53, 1.93], [4.98, 10.43, 2.443], [4.608, 9.995, 11.265], [0.154, 5.704, 10.242], [6.832, 0.233, 4.201], [1.025, 1.88, 0.605], [2.128, 1.336, 9.334], [0.177, 0.337, 2.572], [7.33, 9.014, 5.865], [6.941, 6.241, 1.584], [10.566, 8.578, 0.008], [6.896, 6.415, 6.96], [5.056, 4.095, 0.014], [9.07, 9.788, 3.475], [2.495, 9.514, 9.919], [0.534, 9.406, 4.285], [7.231, 11.186, 7.049], [2.729, 0.607, 3.582], [4.075, 0.236, 8.049], [10.158, 6.015, 2.179], [0.679, 10.72, 7.769], [9.64, 0.852, 0.269]], "Ta": [[6.969, 1.973, 2.877], [4.477, 11.225, 4.063], [7.565, 7.173, 5.239], [10.936, 4.305, 7.522], [5.805, 6.735, 8.63], [1.536, 10.378, 3.151], [5.214, 0.263, 0.809], [6.708, 4.824, 0.311], [5.609, 6.579, 3.0], [5.483, 0.602, 6.879], [3.453, 8.553, 0.472], [8.05, 11.208, 10.956], [3.692, 8.383, 5.731], [2.248, 10.843, 8.585], [2.801, 7.678, 8.845], [9.484, 2.517, 4.548], [10.563, 7.5, 9.875], [0.262, 4.971, 2.661], [2.14, 5.017, 5.274], [8.331, 10.502, 4.918], [8.161, 9.556, 7.858], [10.674, 1.762, 1.535], [9.78, 4.487, 10.404]]}}, "structure_relaxed_by_dft": {"cubic_cell_side_angstrom": 11.221, "positions_angstrom": {"Al": [[1.873, 5.472, 10.673], [1.344, 2.503, 10.332]], "La": [[5.757, 4.15, 6.131], [3.231, 3.259, 1.897], [11.147, 8.017, 6.056], [4.421, 2.69, 9.425], [8.742, 7.923, 1.703]], "O": [[2.656, 9.255, 7.268], [1.551, 5.156, 1.33], [2.439, 5.837, 8.878], [9.291, 7.974, 8.417], [4.217, 7.412, 7.397], [7.092, 0.792, 1.357], [6.614, 5.489, 4.338], [0.376, 5.699, 6.796], [0.711, 7.86, 8.587], [2.264, 7.182, 5.588], [0.569, 6.035, 4.216], [6.292, 0.657, 10.305], [7.698, 9.628, 0.364], [7.984, 3.684, 10.548], [7.642, 2.866, 4.62], [9.495, 0.706, 5.19], [5.943, 2.286, 7.629], [5.08, 4.873, 8.329], [10.066, 3.298, 6.176], [7.085, 7.795, 3.43], [1.549, 3.52, 6.652], [9.112, 6.207, 10.778], [10.733, 3.208, 3.289], [0.009, 3.175, 9.366], [2.192, 7.223, 10.927], [3.099, 9.648, 4.231], [6.604, 6.082, 10.127], [4.878, 7.461, 4.639], [4.346, 7.627, 1.717], [4.86, 10.233, 5.72], [9.465, 9.675, 6.372], [4.373, 7.618, 9.871], [8.948, 1.636, 2.789], [3.738, 4.972, 5.657], [2.164, 9.499, 1.525], [10.316, 3.617, 0.769], [2.496, 3.8, 10.585], [8.654, 10.644, 9.142], [9.522, 4.75, 8.415], [4.532, 5.0, 2.74], [1.928, 4.009, 3.809], [4.809, 1.561, 5.332], [3.957, 1.476, 0.345], [5.092, 1.677, 2.719], [6.639, 8.479, 8.446], [9.219, 6.839, 5.277], [7.079, 3.568, 1.918], [5.004, 10.394, 2.432], [4.627, 9.942, 11.129], [0.172, 5.672, 10.184], [6.792, 0.256, 4.184], [1.09, 1.966, 0.759], [2.24, 1.364, 9.402], [0.168, 0.405, 2.622], [7.26, 8.893, 5.824], [6.808, 6.234, 1.53], [10.445, 8.595, 11.162], [6.75, 6.321, 6.908], [5.089, 3.992, 0.078], [8.977, 9.656, 3.431], [2.405, 9.469, 9.86], [0.52, 9.293, 4.135], [7.25, 11.08, 6.976], [2.747, 0.71, 3.47], [4.105, 0.315, 8.029], [10.056, 6.049, 2.194], [0.664, 10.956, 7.778], [9.628, 0.9, 0.239]], "Ta": [[6.997, 1.998, 2.872], [4.473, 0.024, 4.027], [7.432, 7.036, 5.198], [11.13, 4.063, 7.534], [5.697, 6.671, 8.585], [1.542, 10.361, 3.095], [5.235, 0.254, 0.795], [6.719, 4.756, 0.299], [5.476, 6.552, 2.944], [5.517, 0.621, 6.847], [3.413, 8.547, 0.385], [8.03, 11.213, 10.819], [3.663, 8.415, 5.712], [2.245, 10.846, 8.53], [2.685, 7.659, 8.762], [9.471, 2.429, 4.615], [10.476, 7.433, 9.805], [0.237, 5.013, 2.684], [1.941, 5.021, 5.415], [8.269, 10.388, 4.894], [8.112, 9.406, 7.789], [10.589, 1.804, 1.573], [9.737, 4.46, 10.316]]}}, "run_times": ["melt and quench on the learned potential PET-MAD-S 1.6 (with VASP's single points, to correct its pressure), 6 runs (98 to 99 atoms): 8,064 to 13,897 s each on 4 vCPUs (AMD EPYC).", "r²SCAN+rVV10 relaxation in VASP, 6 runs (98 to 99 atoms): 634 to 4,164 s each on 16 vCPUs (AMD EPYC).", "r²SCAN response to a field in VASP, 4 runs (98 to 99 atoms): 1,457 to 3,545 s each on 16 vCPUs (AMD EPYC, Intel Xeon).", "r²SCAN+rVV10 force constants in VASP, 4 runs (98 to 99 atoms): 847 to 2,436 s each on 16 vCPUs (AMD EPYC).", "r²SCAN+rVV10 elastic constants in VASP, 6 runs (98 to 99 atoms): 1,095 to 2,403 s each on 16 vCPUs (AMD EPYC, Intel Xeon).", "HSE06 levels in VASP, 4 runs (98 to 99 atoms): 264 to 620 s each on 16 vCPUs (AMD EPYC, Intel Xeon).", "r²SCAN optical spectrum in VASP, 4 runs (98 to 99 atoms): 631 to 1,606 s each on 16 vCPUs (AMD EPYC, Intel Xeon)."]}